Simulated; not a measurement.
{"material": "amorphous In₆₄Sn₃₁Zn₅ oxide", "family": "amorphous oxide semiconductors", "design": {"base": "In", "second": "Sn", "second_percent": 31, "third": "Zn", "third_percent": 5, "fourth": null, "fourth_percent": 0}, "nominal_atomic_percent": {"In": 24.33, "O": 61.98, "Sn": 11.79, "Zn": 1.9}, "method": "One cell of this glass, which learned potentials quenched from the melt and DFT then relaxed. One cell's values scatter about the glass's. Springs kept the hot anions from pairing. So fast a quench leaves more disorder than a real glass has, and the composition may really crystallise or unmix. VASP then calculated the cells in r²SCAN+rVV10 at one k-point, without spin. A cell counts as relaxed if no force is over 0.15 eV/Å. A learned potential proposes how the ions follow a strain or a field, and directions in which it slides are pinned. That can leave one cell's modulus a fifth too high. The moduli are Voigt's averages, an upper bound. Neighbours are counted within 1.32 times the cation's usual distance to its three nearest anions, and their means are over the cations. The mean bond length averages each kind of bond's median. The formation energy is from the elements' crystals and molecules, whose runs had their own cutoff and k-meshes, with no correction. The electrons' responses are plain r²SCAN's. The spectrum is of independent electrons on a finer mesh, with the empty bands raised by HSE06's shift. Tauc's line is fitted where α is 30,000 to 200,000 per cm, and no gap is given where it ends well below the cells' lowest transitions. The index is at 633 nm, from ε∞ in a finite field, with that spectrum's dispersion.", "check_against_measurements": {"summary": "Against measurements on dense films and bulk glasses of oxides and oxynitrides, this method's mean error, and its root-mean-square error in a change, were: density 1% low and 5% (45 cases); Young's modulus 18% low and 21% (29 cases); index 1% high and 3% (34 cases); dielectric constant κ 3% low and 37% (76 cases); Tauc gap 13% low and 23% (31 cases, and 1 with no value). Over amorphous materials of all sorts, they were 1% high and 2% for 50 bond lengths, and 1% high and 13% for 53 coordination numbers. No formation energy or thermal conductivity was compared.", "properties": {"density": {"bar": "met", "least_change_taken_as_resolved": "12%"}, "Young's modulus": {"bar": "missed, with an error in a change of 21% (23% among films), against a bar of 11% and 64% for predicting no change", "least_change_taken_as_resolved": "26%"}, "refractive index": {"bar": "missed, with an error in a change of 4.1% among films, against a bar of 3.5% and 19% for predicting no change", "least_change_taken_as_resolved": "7%"}, "dielectric constant κ": {"bar": "missed, with an error in a change of 37% (45% among films), against a bar of 15% and 90% for predicting no change", "least_change_taken_as_resolved": "57%"}, "mean bond length": {"bar": "missed, with an error in a change of 2.7% among films, against a bar of 2% and 22% for predicting no change", "least_change_taken_as_resolved": "4%"}, "mean coordination number": {"bar": "missed, with an error in a change of 13% (15% among films), against a bar of 10% and 69% for predicting no change", "least_change_taken_as_resolved": "17%"}}}, "atoms_in_the_cell": {"In": 24, "O": 61, "Sn": 12, "Zn": 1}, "density_g_per_cm3": 6.663, "youngs_modulus_gpa": 106.783, "mean_coordination": 5.676, "mean_bond_length_angstrom": 2.13, "formation_energy_ev_per_atom": -1.749, "bulk_modulus_gpa": 98.629, "shear_modulus_gpa": 40.462, "failures": [], "structure_from_the_learned_potential": {"cubic_cell_side_angstrom": 10.939, "positions_angstrom": {"In": [[3.19, 6.342, 5.894], [6.757, 4.492, 8.301], [8.45, 7.458, 3.364], [1.328, 9.548, 4.462], [9.809, 4.114, 10.326], [4.361, 4.581, 10.87], [7.113, 1.68, 10.746], [6.274, 7.392, 6.3], [1.044, 9.384, 1.04], [9.731, 1.56, 7.813], [0.381, 6.439, 1.219], [6.717, 1.797, 6.205], [2.826, 4.283, 2.985], [6.976, 9.537, 1.107], [2.399, 1.087, 2.093], [8.539, 4.044, 2.465], [1.428, 3.748, 7.445], [9.906, 9.33, 9.514], [1.757, 10.101, 7.873], [7.048, 10.298, 8.324], [9.793, 0.834, 1.58], [1.417, 6.791, 9.188], [8.634, 4.476, 5.713], [1.604, 3.014, 10.63]], "O": [[5.417, 3.404, 7.148], [3.201, 0.668, 9.114], [5.986, 10.77, 10.322], [10.083, 6.15, 5.806], [1.002, 5.04, 2.578], [8.181, 3.107, 7.309], [9.984, 3.974, 4.008], [8.089, 8.406, 10.676], [10.329, 10.317, 0.288], [7.696, 5.553, 3.91], [4.926, 8.434, 10.82], [4.947, 1.236, 2.204], [10.713, 2.992, 6.349], [7.989, 8.256, 5.352], [2.809, 2.271, 6.936], [0.682, 1.952, 1.182], [8.598, 8.823, 7.996], [2.83, 10.494, 0.753], [0.22, 7.846, 10.565], [4.661, 4.252, 3.99], [1.74, 7.537, 4.911], [5.82, 8.626, 7.991], [5.029, 6.953, 4.629], [5.296, 9.115, 2.335], [6.906, 6.993, 1.824], [9.504, 1.139, 3.68], [7.474, 5.813, 6.846], [5.733, 3.035, 9.905], [9.198, 5.577, 1.063], [4.225, 5.828, 1.807], [8.331, 0.771, 9.26], [2.969, 8.804, 9.055], [0.735, 5.055, 10.549], [6.454, 4.011, 1.963], [1.742, 5.74, 7.467], [7.324, 2.867, 4.459], [0.083, 2.94, 9.033], [8.393, 5.276, 9.461], [0.725, 10.582, 2.715], [0.883, 0.645, 5.406], [2.837, 10.092, 6.164], [5.627, 0.743, 7.632], [6.655, 10.762, 4.714], [2.021, 2.364, 3.807], [3.264, 6.272, 10.09], [8.426, 9.433, 2.829], [4.786, 1.513, 4.858], [8.459, 0.441, 6.415], [4.618, 6.399, 7.345], [3.133, 10.687, 3.711], [3.193, 3.221, 1.162], [3.082, 3.54, 9.262], [2.043, 4.822, 5.003], [10.295, 9.331, 5.22], [5.931, 5.914, 9.944], [2.025, 7.76, 1.783], [7.655, 0.567, 1.441], [10.446, 7.19, 3.06], [0.343, 8.232, 7.876], [0.026, 10.921, 8.466], [8.895, 2.791, 0.736]], "Sn": [[9.716, 7.983, 6.589], [4.616, 7.38, 9.099], [0.04, 2.227, 4.515], [7.676, 6.493, 10.92], [5.765, 5.791, 3.115], [4.352, 2.196, 8.352], [5.11, 10.629, 3.537], [8.632, 10.397, 4.62], [4.073, 10.196, 10.209], [5.693, 2.682, 3.341], [2.879, 1.057, 5.382], [0.519, 5.987, 4.323]], "Zn": [[3.9, 7.778, 1.451]]}}, "structure_relaxed_by_dft": {"cubic_cell_side_angstrom": 10.917, "positions_angstrom": {"In": [[3.195, 6.318, 5.887], [6.735, 4.501, 8.278], [8.432, 7.446, 3.345], [1.33, 9.502, 4.427], [9.792, 4.112, 10.296], [4.348, 4.573, 10.852], [7.092, 1.691, 10.735], [6.262, 7.388, 6.289], [1.034, 9.371, 1.03], [9.706, 1.562, 7.8], [0.384, 6.427, 1.223], [6.693, 1.804, 6.186], [2.833, 4.267, 2.98], [6.962, 9.536, 1.105], [2.396, 1.092, 2.081], [8.529, 4.038, 2.455], [1.432, 3.743, 7.427], [9.872, 9.32, 9.498], [1.738, 10.081, 7.837], [7.032, 10.286, 8.3], [9.763, 0.839, 1.586], [1.415, 6.779, 9.171], [8.613, 4.466, 5.695], [1.602, 2.993, 10.599]], "O": [[5.399, 3.411, 7.121], [3.185, 0.689, 9.108], [5.97, 10.765, 10.305], [10.066, 6.121, 5.806], [1.013, 5.021, 2.566], [8.155, 3.106, 7.292], [9.982, 3.975, 3.998], [8.074, 8.401, 10.651], [10.288, 10.303, 0.293], [7.678, 5.538, 3.9], [4.921, 8.424, 10.804], [4.925, 1.214, 2.186], [10.688, 2.985, 6.338], [7.972, 8.242, 5.331], [2.81, 2.267, 6.916], [0.67, 1.954, 1.181], [8.566, 8.79, 7.982], [2.826, 10.468, 0.753], [0.211, 7.829, 10.546], [4.674, 4.229, 3.979], [1.737, 7.501, 4.907], [5.802, 8.618, 7.976], [5.008, 6.933, 4.625], [5.291, 9.076, 2.34], [6.886, 6.975, 1.812], [9.482, 1.141, 3.69], [7.47, 5.816, 6.829], [5.715, 3.038, 9.883], [9.182, 5.575, 1.063], [4.204, 5.809, 1.807], [8.311, 0.776, 9.252], [2.959, 8.794, 9.033], [0.743, 5.044, 10.525], [6.442, 3.996, 1.927], [1.753, 5.733, 7.452], [7.326, 2.854, 4.427], [0.083, 2.925, 9.009], [8.385, 5.286, 9.428], [0.713, 10.569, 2.708], [0.887, 0.627, 5.418], [2.865, 10.061, 6.157], [5.602, 0.743, 7.611], [6.641, 10.732, 4.707], [2.024, 2.353, 3.807], [3.253, 6.264, 10.082], [8.423, 9.425, 2.814], [4.787, 1.515, 4.84], [8.43, 0.432, 6.418], [4.624, 6.371, 7.344], [3.119, 10.655, 3.7], [3.194, 3.193, 1.16], [3.074, 3.549, 9.238], [2.05, 4.786, 5.006], [10.285, 9.31, 5.219], [5.919, 5.905, 9.932], [2.012, 7.758, 1.81], [7.617, 0.594, 1.472], [10.427, 7.17, 3.065], [0.342, 8.209, 7.855], [0.016, 10.899, 8.448], [8.874, 2.791, 0.726]], "Sn": [[9.693, 7.955, 6.576], [4.606, 7.369, 9.089], [0.051, 2.212, 4.512], [7.663, 6.488, 10.894], [5.752, 5.779, 3.108], [4.345, 2.203, 8.336], [5.095, 10.594, 3.532], [8.619, 10.368, 4.618], [4.062, 10.183, 10.179], [5.698, 2.662, 3.305], [2.882, 1.044, 5.373], [0.516, 5.947, 4.319]], "Zn": [[3.883, 7.769, 1.457]]}}, "run_times": ["melt and quench on the learned potential PET-MAD-S 1.6 (with VASP's single points, to correct its pressure), 6 runs (97 to 100 atoms): 4,933 to 8,087 s each on 16 vCPUs (AMD EPYC).", "r²SCAN+rVV10 relaxation in VASP, 6 runs (97 to 100 atoms): 784 to 2,851 s each on 16 vCPUs (AMD EPYC).", "r²SCAN response to a field in VASP, 4 runs (97 to 100 atoms): 1,413 to 3,471 s each on 16 vCPUs (AMD EPYC, Intel Xeon).", "r²SCAN+rVV10 force constants in VASP, 4 runs (97 to 100 atoms): 1,428 to 2,173 s each on 16 vCPUs (AMD EPYC).", "r²SCAN+rVV10 elastic constants in VASP, 6 runs (97 to 100 atoms): 1,950 to 3,828 s each on 16 vCPUs (AMD EPYC, Intel Xeon).", "HSE06 levels in VASP, 4 runs (97 to 100 atoms): 194 to 368 s each on 16 vCPUs (AMD EPYC, Intel Xeon).", "r²SCAN optical spectrum in VASP, 4 runs (97 to 100 atoms): 1,862 to 2,182 s each on 16 vCPUs (AMD EPYC)."]}